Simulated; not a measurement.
{"film": "amorphous In–Ga–Zn oxide (In:Ga:Zn = 4:2:3)", "defect": "an added O₂ molecule", "series": "O₂ molecules in amorphous In–Ga–Zn oxide (In:Ga:Zn = 4:2:3), from site to site", "method": "Plane-wave PAW DFT in our DFT code, at the one k-point (¼, ¼, ¼) and at the film's own fixed lattice. r²SCAN found the structures, with the middle of a smooth cutoff at 330 eV in the searches and then at 540 eV. HSE06, DD-PBE0 and HISS are single points at those structures, at 510 eV. DD-PBE0 has 1/ε∞ = 0.267 of exact exchange, by the film's calculated ε∞, and HISS is a double range-separated hybrid. An even number of electrons was relaxed without spin, and then tested for a lower magnetic state in r²SCAN, but not in the hybrids. \"HSE06, relaxed\" is no single point, but has each structure converged again in HSE06. At each charge DFT relaxed starting structures about the site. Where a first round of those gave a form of the wanted sort, with an even number of electrons, a learned potential proposed more. The lowest form of that sort was taken, which needn't be the lowest in the cell. Where hops were searched, it then settled, step by step, into any lower minimum that it reaches with its charge kept, either over less than 0.2 eV or, if that minimum is no hop away, by a way no higher than its lowest hop. The film wasn't annealed about it. The two added O stay bonded: as a molecule at 0, a superoxide at −1 and a peroxide at −2. Unlike other even forms, the molecule was relaxed with spin, as a triplet, and has to keep at least 1.4 of its spin of 2 on its own atoms. Two separate added O may lie lower, and so may the charge −4, as two oxide ions. The first starts lay within about 3.5 Å of the chosen O, and were followed wherever they relaxed to. No dispersion correction was added, which would lower a molecule's energy in the film. Its turning and rattling are treated as harmonic vibrations, which is crude in a wide void. A hop moves the defect by over 1.5 Å, or changes which anions are bonded to each other. It keeps its charge all the way, and in r²SCAN has a barrier back of at least 0.15 eV. Ways on which the charge leaves for a band weren't aimed at, and don't count. A hop may only cross the void that it's in, and leaving that can take several times as much, so the lowest doesn't show how mobile it is. It starts beside its cell's widest void, so the barriers to leaving that are probably higher than those between narrower places. Only the triplet's moves to other voids were aimed at, and at most sites only to those in which the molecule has at least 1.6 of its spin. That shuts out narrow voids, and any where it shares its spin with the film's O. A way counts if it keeps 1.4 at every minimum, though it may have less at a saddle. Splitting, or bonding to the film's O as a singlet, may be easier. A hop's barrier is r²SCAN's highest saddle over the start, with no zero-point energy or correction for images. Where it has several, those within 0.1 eV of that one were tested too, and some lower ones, as where its prefactor is large. Its rate adds the waiting time over any of them that lengthens the wait by a quarter or more in some method. An untested one may still be the slowest. A rate is along that one way, and counts no time in any minimum but the start. A hop's end may fall further. A single hop may be undone, so these aren't the activation energies of diffusion. Climbing-image nudged elastic bands (NEBs) ran towards the likeliest neighbouring minima. A saddle was sought at each hump, and any that converged was relaxed down both sides, until saddles, or NEBs with no hump, joined the two ends, or a few rounds had run. The lowest hops found are given, with each sort of end in turn. Rates are from harmonic transition-state theory with quantum modes and no thermal expansion, times Skodje and Truhlar's tunnelling factor for a parabolic barrier. A prefactor is one saddle's rate divided by exp(−barrier/kT), so it includes the zero-point energy, which the barrier leaves out. Every method's rate has r²SCAN's prefactor, in which any other mode within 15 cm⁻¹ of zero counts as 15. The modes are the whole cell's, at the lower cutoff. Structures and charges are r²SCAN's. A way that was still unjoined after a few rounds of NEBs was dropped, unless those put it under every joined hop, in which case more were run. In, Ga and Zn count as bonded to O, F or N within 2.65, 2.35 and 2.5 Å, and to Cl within 0.35 more. Two anions are bonded within 2.1 Å, or 2.3 with Cl. A metal's count of O leaves out an added O₂. Its bond to O is broken or made if it passes that length by 0.15 Å on both sides.", "film's_making": "The film is modelled by 6 cubic, periodic and stoichiometric cells of 168 atoms, with no surface and no hydrogen of their own. A learned potential cooled each from a melt, at 10 K/ps from 1,900 to 700 K, at no pressure. 2 more of this film's cells were dropped for beginning to crystallise. r²SCAN relaxed the cells to zero pressure, though a cube keeps a shear stress of about 1 GPa, and aged them: it put a vacancy (neutral, and +2) or a proton at each O, or a hydride beside each metal atom, relaxed, undid that and relaxed again, and kept any form that was over 0.04 eV lower with no O–O or metal–metal bond. A wider search can still find lower ones. A sputtered or ALD film isn't made so, and its structure may differ.", "known_errors": "At 14 sites of seven such defects in two compositions, r²SCAN's search was repeated with about twice the starts and paths. Two, of F and Cl in an O's place, found lower starts and hadn't ended. Of the others' 14 lowest barriers, eight stayed within 0.05 eV, and six fell, by 3 to 23%, so a lower hop is often missed. Converged again in cells four times as large, in r²SCAN at the lower cutoff, 13 barriers moved by 0.06 eV (root mean square; 4% of their mean), and one of them by about 20%. Another, which moves 26 atoms, didn't converge there. At the same structures, 94 r²SCAN barriers, none of them O₂'s, differed in VASP by 0.05 eV (root mean square; 4% of their mean), and the oxide ion's by 9%. Against the RPA at the same structures, 131 barriers of F, Cl, N₂ and the oxide ion differed by 8% in r²SCAN, 4% in HSE06, 5% in DD-PBE0 and 14% in HISS (root mean squares, over their mean of 1.3 eV). These defects' prefactors weren't tested, and nor was the harmonic approximation.", "lab_check": "We know of no measured barrier or rate that is surely this defect's, so these values are unchecked.", "cell": {"atoms": "In32 Ga16 Zn24 O96", "side_Å": 12.83, "film's_density_g/cm³": 6.04}, "site": "cell 1, site 76, an O that was chosen beside its cell's widest void", "charges": [{"charge": "0", "start": {"it_is": "a triplet O₂ molecule", "bonds": ["O–O at 1.232 Å"], "its_anions": [{"atom": "O", "its_metals_(and_how_many_O_each_has)": "Zn at 2.32 Å (4 O), Zn at 2.37 Å (4 O)", "Bader_charge_e": -0.18, "spin": 0.77}, {"atom": "O", "its_metals_(and_how_many_O_each_has)": "Zn at 2.23 Å (4 O)", "Bader_charge_e": -0.13, "spin": 0.81}]}, "other_charges'_lowest_forms,_with_electrons_at_the_conduction_edge": {"−1": {"away_Å": 0.3, "over_this_start,_with_that_move_but_no_barrier_eV": {"r²SCAN": -0.46, "HSE06": -0.88, "DD-PBE0": -1.27, "HISS": -1.43, "HSE06, relaxed": -0.86}}, "−2": {"away_Å": 0.5, "over_this_start,_with_that_move_but_no_barrier_eV": {"r²SCAN": -0.57, "HSE06": -1.13, "DD-PBE0": -1.88, "HISS": -2.07, "HSE06, relaxed": -1.12}}}, "search": "12 relaxations at neighbouring places, 10 NEBs and 5 saddles, some of which may be the same", "hops": [{"hop": "O₂ moves to another place", "its_move_Å": 5.62, "saddles_on_the_way": 1, "film's_change": {"furthest_move": "O by 5.84 Å", "move_over_0.5_Å": "3 O and 1 Zn", "bonds_broken": "1 Zn–O", "bonds_made": "1 In–O and 1 Zn–O"}, "saddle": {"its_unstable_mode_moves_most": "O", "bonds": ["O–O at 2.100 Å", "O–O at 1.280 Å"], "its_anions": [{"atom": "O", "its_metals_(and_how_many_O_each_has)": "Zn at 1.86 Å (4 O), Zn at 1.94 Å (4 O), Zn at 1.98 Å (5 O)", "Bader_charge_e": -1.04, "spin": 0.37}, {"atom": "O", "its_metals_(and_how_many_O_each_has)": "Zn at 2.17 Å (4 O)", "Bader_charge_e": -0.16, "spin": 0.78}, {"atom": "O", "its_metals_(and_how_many_O_each_has)": "Zn at 2.20 Å (5 O), Zn at 2.37 Å (4 O)", "Bader_charge_e": -0.31, "spin": 0.59}], "moving_O's_metals": "Zn at 2.20 Å (5 O), Zn at 2.37 Å (4 O)", "atoms_within_3.5_Å_of_the_moving_O_xyz": "O 0.00 0.00 0.00; O 0.89 0.51 -0.76; Zn -1.25 1.71 0.58; Zn 0.64 -1.36 -1.84; O -0.27 2.23 -1.07; Ga 1.36 0.25 2.09; O 0.46 1.80 1.72; O 0.54 -1.37 2.13; O -1.19 -0.82 -2.17; O 1.84 -1.90 -0.39; Ga 0.51 -2.57 0.81; O -1.00 -3.00 -0.12; Zn -2.35 -1.84 -1.04; Zn 0.86 3.10 0.24; O -2.06 1.20 2.54", "imaginary_wavenumber_cm⁻¹": 51}, "end": {"it_is": "a triplet O₂ molecule", "bonds": ["O–O at 1.240 Å"], "its_anions": [{"atom": "O", "its_metals_(and_how_many_O_each_has)": "Zn at 2.29 Å (4 O)", "Bader_charge_e": -0.21, "spin": 0.72}, {"atom": "O", "its_metals_(and_how_many_O_each_has)": "Zn at 2.25 Å (4 O)", "Bader_charge_e": -0.16, "spin": 0.77}]}, "end_over_the_start_eV": {"r²SCAN": 0.62, "HSE06": 0.73, "DD-PBE0": 0.74, "HISS": 0.83, "HSE06, relaxed": 0.71}, "barrier_eV": {"r²SCAN": 3.02, "HSE06": 3.03, "DD-PBE0": 3.03, "HISS": 3.13, "HSE06, relaxed": 3.09}, "barrier's_range_across_methods": {"eV": 0.11, "percent_of_their_mean": 3}, "zero-point_change_eV": 0.03, "rates": {"100 °C": {"prefactor_THz": 2.4, "log10_of_the_rate_per_second": {"r²SCAN": -28.4, "HSE06": -28.5, "DD-PBE0": -28.5, "HISS": -29.8, "HSE06, relaxed": -29.3}, "range_in_decades": 1.4}, "250 °C": {"prefactor_THz": 2.8, "log10_of_the_rate_per_second": {"r²SCAN": -16.6, "HSE06": -16.7, "DD-PBE0": -16.7, "HISS": -17.7, "HSE06, relaxed": -17.3}, "range_in_decades": 1.0}, "400 °C": {"prefactor_THz": 3.0, "log10_of_the_rate_per_second": {"r²SCAN": -10.1, "HSE06": -10.2, "DD-PBE0": -10.2, "HISS": -10.9, "HSE06, relaxed": -10.6}, "range_in_decades": 0.8}}}], "notes": ["In r²SCAN, HSE06, DD-PBE0, HISS and relaxed HSE06, another charge's lowest form lies under the top of every hop that was found, so it may sooner change its charge in a film that has free electrons. Doing so in place may take more."]}], "note_on_the_runs": "A run of rough relaxations has up to four, with the time of all and the steps of the longest.", "run_times": ["rough r²SCAN relaxations of a search, in our DFT code, 3 runs (170 atoms): 1,288 to 1,665 s each on 8 vCPUs (Intel Xeon).", "rough r²SCAN bands, with their saddles and descents, in our DFT code, 10 runs (170 atoms): 747 to 7,342 s each on 8 vCPUs (AMD EPYC, Intel Xeon).", "r²SCAN saddle search and single point, in our DFT code (170 atoms): 600 s on 16 vCPUs (AMD EPYC).", "single points in HSE06, DD-PBE0, HISS, with the search for lower states, in our DFT code, 2 runs (170 atoms): 287 to 363 s each on one H100.", "HSE06 saddle search and single point, in our DFT code (170 atoms): 146 s on one H100.", "r²SCAN relaxation and single point, in our DFT code (170 atoms): 578 s on 16 vCPUs (AMD EPYC).", "HSE06 relaxation and single point, in our DFT code (170 atoms): 97 s on one H100.", "the whole cell's rough r²SCAN force constants, by finite differences, in our DFT code, 2 runs (170 atoms): 323 to 381 s each on one H100."]}